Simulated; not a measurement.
{"formula": "V2WRu", "space_group": "P4/mmm", "property": "Bader charges", "method": {"name": "r²SCAN, with Bader's analysis of the density", "program": "our DFT code", "known_error": "In our tests on over 100 crystals, our DFT code's and VASP's mean charges of an element differed by 0.01 e in the median, and by about 0.3 e at most, in perchlorates, where our DFT code's match a calculation with all the electrons."}, "notes": ["A Bader charge is not an oxidation state: in a salt it's usually smaller, and in an alloy it also counts how the atoms share the space.", "Our own script averages the atoms' charges, and gives any maximum of the density on a bond between two like atoms of a non-metal or metalloid to those atoms.", "Electrons between the atoms, as in an electride, count as an atom's unless the density has a maximum there.", "The values leave out spin–orbit coupling."], "structure": {"cell": {"a": 3.024, "c": 6.08}, "sites": [["V", "2g", 0, 0, 0.2506], ["W", "1c", 0.5, 0.5, 0], ["Ru", "1d", 0.5, 0.5, 0.5]], "relaxed_in": "r²SCAN", "starting_structure": "a calculated one from the Alexandria database"}, "values": {"mean_charges_e": {"V": 0.93, "W": -0.71, "Ru": -1.15}, "mean_basin_volumes_Å3": {"V": 9.7, "W": 18.1, "Ru": 18.1}}, "ground_state": {"method": "r²SCAN", "program": "our DFT code", "energy_above_hull_meV_per_atom": 22, "magnetic_order": "none"}, "run_times": {"this_property": ["Our DFT code, r²SCAN single point with Bader charges (4 atoms, 3,872 k-points): 39 s on 4 vCPUs (Intel Xeon)."]}}